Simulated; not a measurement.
{"material": "Ni₃Sn₄ with Cu on 3 of 9 Ni sites and Sb on 6 of 12 Sn sites", "family": "alloyed compounds of solder joints and wire bonds", "design": {"compound": "Ni3Sn4", "pad_additive": "Cu", "pad_percent": 30, "solder_additive": "Sb", "solder_percent": 50}, "formula": "Ni2CuSn2Sb2", "started_from": "a measured structure of the plain compound (Jeitschko and Jaberg, Acta Crystallographica B 38, 598, 1982; Crystallography Open Database 2106093)", "space_group_of_that_start": "C2/m", "method": "r²SCAN, at 0 K, with the cell and atoms relaxed and without spin–orbit coupling", "check_against_measurements": {"summary": "For plain compounds the change of volume passed its check against diffraction, where differences between two missed by 1.6 percentage points (root mean square, 106 crystals), or 2.1 for those of Fe and Co (19). So did an additive's effect on it in alloys without Fe or Co, missing by 0.8 in 10 series. The heat was compared with calorimetry on 52 crystals, and on 11 additions, whose effects it missed by 3.7 kJ for each mole of atoms, against a bar of 2.5, and the energy above rivals is unchecked.", "properties": {"change of volume": {"bar": "missed, with an error in an additive's effect of 1.01 percentage points in alloys with Fe or Co, the only ones that missed, against a bar of 1 and 1.7 for predicting no change", "least_change_taken_as_resolved": "2.2 percentage points"}, "heat of reaction": {"bar": "missed, with an error in a change of 11 kJ for each mole of atoms, against a bar of 8 and 27 for predicting no change", "least_change_taken_as_resolved": "11.1 kJ/mol of atoms"}}}, "warnings": "The compound is in the lowest of the ordered structures that were tried, which isn't always the one that is known, and it may form only when hot or under pressure. Most measured compounds of Cu, Ni, Fe and Co give out more heat than is calculated, so a positive heat needn't mean that one doesn't form. The rivals are the elements and a list of binary compounds, calculated in the same way, with no solid solutions or ternary compounds. Phonons aren't tested.", "volume_change_on_forming_from_the_solid_elements_percent": -12.86, "heat_of_formation_kJ_per_mole_of_atoms": -10.16, "energy_above_its_rivals_kJ_per_mole_of_atoms": 6.85, "rivals_lowest_mixture_by_shares_of_the_atoms": {"CuSn": 0.286, "NiSb2": 0.429, "NiSn": 0.286}, "largest_move_of_an_atom_on_relaxing_angstrom": 0.15, "largest_strain_of_the_cells_shape_percent": 2.1, "passes_the_test_of_stability": false, "test_of_stability": "On relaxing, no atom moves by over 0.6 Å and the cell's shape strains by at most 12%. The crystal also lies at most 5 kJ for each mole of atoms above its rivals, or, if the compound without additives already lies above its own rivals, at most 5 kJ more than that.", "volume_cubic_angstrom_per_atom": 18.774, "density_g_per_cm3": 8.363, "structure_before_relaxing": {"cell_angstrom": [[6.7071, 0.0, 0.0], [1.6486, 7.1376, 0.0], [2.5275, 1.8212, 8.1749]], "symbols": ["Ni", "Cu", "Cu", "Sb", "Sn", "Sn", "Sb", "Ni", "Cu", "Ni", "Sb", "Sn", "Sb", "Sn", "Ni", "Ni", "Ni", "Sb", "Sn", "Sn", "Sb"], "fractional_positions": [[0.0, 0.0, 0.0], [0.9901, 0.673, 0.8976], [0.34323, 0.99367, 0.43573], [0.63027, 0.55743, 0.09897], [0.70307, 0.10923, 0.23437], [0.971, 0.3426, 0.8002], [0.36233, 0.32407, 0.53313], [0.66667, 0.33333, 0.66667], [0.65677, 0.00633, 0.56427], [0.0099, 0.327, 0.1024], [0.29693, 0.89077, 0.76563], [0.36973, 0.44257, 0.90103], [0.63767, 0.67593, 0.46687], [0.029, 0.6574, 0.1998], [0.33333, 0.66667, 0.33333], [0.32343, 0.33967, 0.23093], [0.67657, 0.66033, 0.76907], [0.9636, 0.2241, 0.4323], [0.0364, 0.7759, 0.5677], [0.30433, 0.00927, 0.13353], [0.69567, 0.99073, 0.86647]]}, "structure_after_relaxing": {"cell_angstrom": [[6.7355, 0.096, -0.0238], [1.7582, 7.2514, -0.0107], [2.5355, 1.8752, 8.0898]], "symbols": ["Ni", "Cu", "Cu", "Sb", "Sn", "Sn", "Sb", "Ni", "Cu", "Ni", "Sb", "Sn", "Sb", "Sn", "Ni", "Ni", "Ni", "Sb", "Sn", "Sn", "Sb"], "fractional_positions": [[-0.0022, -0.00706, -0.00399], [0.98388, 0.66996, 0.89763], [0.35196, 0.99467, 0.43444], [0.62379, 0.54795, 0.09958], [0.71111, 0.11392, 0.22428], [0.96057, 0.33752, 0.80474], [0.35581, 0.34468, 0.53188], [0.66578, 0.3278, 0.66241], [0.65527, 0.00795, 0.56455], [0.00668, 0.34075, 0.10565], [0.29061, 0.87736, 0.76895], [0.37498, 0.43385, 0.90425], [0.64943, 0.66231, 0.47058], [0.04359, 0.65937, 0.20295], [0.34664, 0.67642, 0.33341], [0.32783, 0.33314, 0.23511], [0.66886, 0.67008, 0.77268], [0.96386, 0.22428, 0.42425], [0.04082, 0.77173, 0.56483], [0.29156, 0.01185, 0.13043], [0.68917, 1.00149, 0.87137]]}, "additives_sites": "One ordered arrangement, the lowest that the learned potential PET-MAD found on relaxing candidates. It also gave the starting volume.", "run_times": ["search of arrangements with the learned potential PET-MAD (21 atoms): 105 s on 16 vCPUs (Intel Xeon).", "r²SCAN relaxation of the cell (21 atoms): 773 s on 16 vCPUs (AMD EPYC).", "r²SCAN relaxation of the cell (21 atoms): 622 s on 60 vCPUs (AMD EPYC).", "r²SCAN bands in the DFT code (21 atoms): 141 s on 60 vCPUs (Intel Xeon)."]}